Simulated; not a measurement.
{"material": "amorphous Ba₀.₆Si₀.₄O₁.₄ on GaAs", "family": "amorphous insulators on silicon, germanium and other cubic channels", "design": {"channel": "GaAs", "host": "Ba", "guest": "Si", "share": 0.4, "nitrogen": 0}, "what": "one cell of amorphous Ba₀.₆Si₀.₄O₁.₄", "formula": "Ba25O59Si17", "method": "Quenched from the melt with the learned potential PET-MAD, which also gave the vibrations, and relaxed with its cell in r²SCAN (our DFT code). The gap with vibrations is from one snapshot, so its difference from the gap at rest is noisy. A gap is at Γ. It passes over one filled level for every 20 anions, and up to as many empty ones that are spread over fewer than ten atoms. The optical permittivity is from r²SCAN in VASP.", "check_against_measurements": {"summary": "This method failed its check, against internal photoemission from one group on 12 channels and photoemission from seven groups on silicon. Between channels, a change in the insulator's conduction edge over the channel's valence edge was 0.68 eV off (root mean square), where 0.5 was allowed and predicting no change gives 0.70. A change of insulator was 0.69 eV off for electrons, against 0.64, and 0.87 for holes, against 0.92. Without silica, both were about twice as far off as predicting no change. Against internal photoemission, the conduction edges of insulators other than silica lay 0.5 eV too low on silicon, on average, and 0.5 eV too high on germanium. Barriers for holes were 0.7 eV too high on average, and Al₂O₃'s and HfO₂'s on silicon 0.9 to 2.3 eV too high. Nine of the alloy channels weren't compared, SiGe among them. The channel's gap, which the barrier for electrons subtracts, is unchecked, as are the density, the permittivity and the bonds.", "properties": {}}, "caveats": ["By our own rule, a cell is partly crystallised if its cations' strongest Bragg peak is over half a perfect crystal's. Glassy ones have 0.15 to 0.4 of it, and some lie between.", "The hybrid's gaps of these glasses can miss those of real films by about 2 eV either way. Silica's is 9.9 eV against a measured 8.9 (Afanas'ev and Stesmans, 2000)."], "quench_ps": 13.8, "partly_crystallised": false, "density_g_cm3": 4.417, "optical_permittivity_zz": 2.848, "gap_ev": {"r2scan": 4.279, "hse06": 5.181, "dielectric_dependent_pbe0": 6.785, "dielectric_dependent_pbe0_with_vibrations": 6.583}, "cations": {"Ba": {"anions_around": 6.64, "median_bond_angstrom": 2.771}, "Si": {"anions_around": 4.0, "median_bond_angstrom": 1.633}}, "largest_force_left_ev_angstrom": 0.12, "structure_from_learned_potential": {"lattice_angstrom": [[12.275, 0.0, 0.0], [0.0, 12.275, 0.0], [0.0, 0.0, 12.275]], "sites_fractional": [["O", 0.8031, 0.2433, 0.7694], ["Ba", 0.8082, 0.441, 0.642], ["Ba", 0.0726, 0.1782, 0.2083], ["O", 0.2538, 0.6389, 0.5314], ["Ba", 0.5804, 0.537, 0.3742], ["O", 0.0118, 0.5672, 0.0738], ["O", 0.0273, 0.9127, 0.9947], ["Ba", 0.9091, 0.115, 0.9415], ["O", 0.8788, 0.2419, 0.1866], ["O", 0.4718, 0.9928, 0.2589], ["Ba", 0.8539, 0.4111, 0.0694], ["O", 0.7478, 0.4147, 0.8709], ["O", 0.479, 0.6961, 0.9606], ["O", 0.8277, 0.95, 0.0707], ["Si", 0.016, 0.6636, 0.1627], ["Ba", 0.3394, 0.1415, 0.6129], ["O", 0.2755, 0.7891, 0.9484], ["O", 0.6791, 0.1929, 0.4052], ["Ba", 0.7228, 0.1069, 0.1888], ["O", 0.2154, 0.0963, 0.9921], ["O", 0.9527, 0.626, 0.2768], ["Ba", 0.1489, 0.9507, 0.8223], ["O", 0.5303, 0.3398, 0.3473], ["Si", 0.8203, 0.9058, 0.7063], ["O", 0.511, 0.9341, 0.6659], ["O", 0.3856, 0.5182, 0.8714], ["O", 0.7324, 0.9263, 0.3332], ["O", 0.5854, 0.2696, 0.826], ["O", 0.2956, 0.8822, 0.3088], ["O", 0.736, 0.2285, 0.9793], ["Ba", 0.6035, 0.0136, 0.4953], ["Si", 0.1681, 0.2033, 0.9291], ["Si", 0.0211, 0.8145, 0.6217], ["O", 0.3999, 0.5412, 0.0874], ["O", 0.7534, 0.709, 0.301], ["O", 0.7204, 0.8484, 0.7684], ["O", 0.3201, 0.854, 0.7147], ["Si", 0.5173, 0.921, 0.1573], ["O", 0.4661, 0.8828, 0.8776], ["Ba", 0.266, 0.6512, 0.7558], ["Si", 0.7121, 0.2798, 0.8597], ["O", 0.1101, 0.5293, 0.83], ["O", 0.7724, 0.6206, 0.9229], ["O", 0.8924, 0.7998, 0.6574], ["Si", 0.4582, 0.561, 0.9719], ["Ba", 0.3266, 0.3053, 0.3737], ["O", 0.7923, 0.9779, 0.5976], ["Si", 0.8274, 0.5986, 0.3182], ["Ba", 0.1504, 0.3644, 0.7172], ["Ba", 0.6019, 0.7391, 0.6331], ["O", 0.6498, 0.5575, 0.7497], ["Ba", 0.0695, 0.5617, 0.4474], ["Si", 0.5918, 0.2832, 0.4502], ["O", 0.8384, 0.5586, 0.4436], ["Ba", 0.338, 0.6784, 0.2348], ["O", 0.4647, 0.584, 0.5625], ["O", 0.0856, 0.272, 0.0103], ["Ba", 0.6902, 0.8228, 0.9671], ["Si", 0.6862, 0.5353, 0.875], ["O", 0.0962, 0.1674, 0.8193], ["O", 0.9883, 0.1692, 0.4311], ["O", 0.8977, 0.9752, 0.7882], ["O", 0.5765, 0.9974, 0.0715], ["Si", 0.4189, 0.9299, 0.7574], ["Ba", 0.9754, 0.6798, 0.8834], ["O", 0.059, 0.9423, 0.6056], ["O", 0.9394, 0.7653, 0.1169], ["Ba", 0.9315, 0.9356, 0.4076], ["O", 0.593, 0.8201, 0.205], ["Ba", 0.1994, 0.4655, 0.0035], ["Ba", 0.4487, 0.1527, 0.947], ["Si", 0.3503, 0.0028, 0.3231], ["Ba", 0.941, 0.1291, 0.6484], ["Ba", 0.2496, 0.8467, 0.5139], ["Ba", 0.8394, 0.3276, 0.3672], ["O", 0.2677, 0.2828, 0.8881], ["O", 0.9932, 0.353, 0.5495], ["O", 0.5836, 0.516, 0.9591], ["Si", 0.0673, 0.271, 0.4685], ["Ba", 0.4949, 0.4114, 0.6992], ["O", 0.0915, 0.7611, 0.7192], ["O", 0.5922, 0.7813, 0.421], ["Si", 0.946, 0.8999, 0.0986], ["O", 0.6586, 0.3818, 0.5148], ["O", 0.1036, 0.3407, 0.3608], ["O", 0.9997, 0.9609, 0.2042], ["O", 0.3746, 0.0236, 0.4508], ["Ba", 0.2015, 0.9235, 0.1192], ["O", 0.0382, 0.7618, 0.5014], ["O", 0.3686, 0.0478, 0.7906], ["O", 0.4182, 0.8559, 0.0909], ["O", 0.2798, 0.098, 0.2658], ["Si", 0.3467, 0.546, 0.5134], ["O", 0.3577, 0.5244, 0.3814], ["O", 0.5012, 0.2319, 0.533], ["Si", 0.6692, 0.8121, 0.3199], ["Si", 0.4026, 0.8045, 0.9649], ["O", 0.3087, 0.4347, 0.5783], ["O", 0.1379, 0.6974, 0.1961], ["O", 0.7745, 0.5018, 0.247], ["O", 0.1714, 0.2284, 0.5376]]}, "structure_after_r2scan": {"lattice_angstrom": [[12.361, 0.098, 0.252], [0.098, 12.357, -0.318], [0.252, -0.318, 11.962]], "sites_fractional": [["O", 0.8648, 0.3335, 0.7468], ["Ba", 0.8419, 0.5202, 0.6141], ["Ba", 0.074, 0.1794, 0.2142], ["O", 0.2863, 0.6619, 0.5008], ["Ba", 0.5789, 0.5059, 0.3502], ["O", 0.029, 0.5584, 0.0999], ["O", 0.0161, 0.8966, 0.0091], ["Ba", 0.9144, 0.1005, 0.9806], ["O", 0.8686, 0.223, 0.1787], ["O", 0.469, 0.0015, 0.2607], ["Ba", 0.8746, 0.4003, 0.0515], ["O", 0.7012, 0.4119, 0.883], ["O", 0.4604, 0.725, 0.927], ["O", 0.8199, 0.9319, 0.0978], ["Si", 0.0187, 0.6586, 0.1903], ["Ba", 0.3247, 0.1794, 0.6658], ["O", 0.2585, 0.8116, 0.94], ["O", 0.6934, 0.1734, 0.4377], ["Ba", 0.7107, 0.0923, 0.2236], ["O", 0.1566, 0.1013, 0.9989], ["O", 0.9372, 0.6335, 0.3021], ["Ba", 0.1177, 0.9497, 0.8301], ["O", 0.5591, 0.2959, 0.3322], ["Si", 0.8015, 0.8929, 0.728], ["O", 0.4916, 0.0391, 0.7091], ["O", 0.4166, 0.5196, 0.8697], ["O", 0.695, 0.9029, 0.3475], ["O", 0.6643, 0.2431, 0.7422], ["O", 0.296, 0.8919, 0.3222], ["O", 0.7783, 0.2272, 0.9226], ["Ba", 0.5818, 0.0176, 0.5128], ["Si", 0.1398, 0.2066, 0.9233], ["Si", 0.0078, 0.782, 0.6434], ["O", 0.4118, 0.5842, 0.0862], ["O", 0.7355, 0.7053, 0.2553], ["O", 0.6973, 0.8554, 0.8023], ["O", 0.4278, 0.8308, 0.6642], ["Si", 0.5081, 0.9286, 0.1484], ["O", 0.4301, 0.9253, 0.8733], ["Ba", 0.2893, 0.6443, 0.7481], ["Si", 0.7551, 0.2998, 0.8167], ["O", 0.1439, 0.5381, 0.8503], ["O", 0.8112, 0.5945, 0.9105], ["O", 0.9008, 0.7982, 0.7346], ["Si", 0.469, 0.5959, 0.9652], ["Ba", 0.3437, 0.2811, 0.3839], ["O", 0.7685, 0.902, 0.5979], ["Si", 0.806, 0.6056, 0.3092], ["Ba", 0.0909, 0.3762, 0.7353], ["Ba", 0.604, 0.7258, 0.6125], ["O", 0.6689, 0.5679, 0.7448], ["Ba", 0.1147, 0.5541, 0.4252], ["Si", 0.6031, 0.2726, 0.4562], ["O", 0.7681, 0.6049, 0.4394], ["Ba", 0.3596, 0.694, 0.269], ["O", 0.4742, 0.5635, 0.5568], ["O", 0.0671, 0.2957, 0.0036], ["Ba", 0.7059, 0.7826, 0.9998], ["Si", 0.6994, 0.5426, 0.8712], ["O", 0.0666, 0.1634, 0.8157], ["O", 0.9904, 0.1973, 0.4327], ["O", 0.8457, 0.0064, 0.7836], ["O", 0.588, 0.9909, 0.0684], ["Si", 0.4106, 0.9424, 0.7388], ["Ba", 0.0059, 0.6793, 0.9115], ["O", 0.0278, 0.8969, 0.584], ["O", 0.9431, 0.7542, 0.1364], ["Ba", 0.8955, 0.8492, 0.4151], ["O", 0.5695, 0.8173, 0.1883], ["Ba", 0.2289, 0.4569, 0.0071], ["Ba", 0.628, 0.0677, 0.8635], ["Si", 0.3464, 0.0127, 0.3311], ["Ba", 0.9298, 0.1349, 0.6415], ["Ba", 0.2479, 0.8671, 0.5343], ["Ba", 0.8381, 0.3252, 0.3676], ["O", 0.2428, 0.2694, 0.8686], ["O", 0.0035, 0.3961, 0.5261], ["O", 0.603, 0.585, 0.9646], ["Si", 0.0757, 0.2912, 0.4685], ["Ba", 0.5301, 0.4074, 0.6956], ["O", 0.1103, 0.7571, 0.7189], ["O", 0.554, 0.7384, 0.3869], ["Si", 0.9394, 0.8879, 0.122], ["O", 0.664, 0.3825, 0.503], ["O", 0.1356, 0.3356, 0.3552], ["O", 0.9898, 0.9507, 0.2293], ["O", 0.3683, 0.0492, 0.4595], ["Ba", 0.1898, 0.9222, 0.1364], ["O", 0.9818, 0.6842, 0.554], ["O", 0.2884, 0.9864, 0.7202], ["O", 0.4032, 0.8781, 0.0838], ["O", 0.2724, 0.0971, 0.2679], ["Si", 0.3548, 0.5463, 0.506], ["O", 0.3654, 0.4999, 0.3742], ["O", 0.4991, 0.245, 0.5386], ["Si", 0.6383, 0.7936, 0.3033], ["Si", 0.3841, 0.8322, 0.9529], ["O", 0.284, 0.4667, 0.5839], ["O", 0.1312, 0.6977, 0.2401], ["O", 0.7858, 0.493, 0.2412], ["O", 0.1594, 0.2459, 0.5569]]}, "run_times": ["r²SCAN and HSE06 on the channel's crystal in our DFT code (8 atoms): 46 s on 16 vCPUs (Intel Xeon).", "melt, quench and vibrations of the glass with PET-MAD, 6 runs (101 atoms): 2,441 to 2,555 s each on 4 vCPUs (AMD EPYC).", "r²SCAN relaxation of the glass in our DFT code, 6 runs (101 atoms): 226 to 687 s each on 16 vCPUs (AMD EPYC, Intel Xeon).", "levels of the glass in our DFT code, once with HSE06 and twice with dielectric-dependent PBE0, 6 runs (101 atoms): 217 to 261 s each on 16 vCPUs (AMD EPYC).", "melt and quench of the insulator on the channel with PET-MAD, 10 runs (227 atoms): 557 to 1,457 s each on 16 vCPUs (AMD EPYC, Intel Xeon).", "r²SCAN relaxation of the stack in our DFT code, 10 runs (227 atoms): 306 to 691 s each on 16 vCPUs (Intel Xeon)."]}